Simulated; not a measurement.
{"formula": "HgGeSe", "space_group": "P2_1/m", "property": "Seebeck coefficient against doping and temperature", "of": {"carriers": "holes"}, "method": {"name": "Boltzmann equation at a constant relaxation time, on r²SCAN's bands with spin–orbit coupling and without rVV10", "program": "The DFT code and BoltzTraP2 26.3.1", "known_error": "In our tests on six undoped semimetals at 300 K, it had the wrong sign in four, and missed the measured coefficients by 9 to 177 μV/K. In later tests with the DFT code on ScAs and WSi₂, whose bands overlap by over 1 eV, it had the right signs, and missed their small coefficients by up to 7 μV/K. Our only test on a doped crystal whose bands overlap by over 0.1 eV in r²SCAN was Cu₃SbSe₄, which is really a semiconductor, and there it missed measured coefficients by up to 340 μV/K."}, "notes": ["Each mass is that of one parabolic band with as many holes and the same conductivity or Seebeck coefficient. Those are of the holes alone, and count the undoped crystal's own among them.", "The values without an axis are for grains of all orientations side by side. In so low a symmetry the axes are the conductivity's principal ones, which are found anew at each doping and temperature.", "While one sign of carrier conducts, the coefficient depends on how the relaxation time changes with energy, and not on its length. The second set of values has scattering in proportion to the density of states, which in doped crystals missed measurements by more, nearly always falling short, and sometimes had the wrong sign. Among undoped semimetals it had the measured sign in CoSi, NbP, NbAs, TaAs and ScAs, but on r²SCAN's bands not in Fe₂VAl.", "Doping only moves the Fermi level in the static crystal's bands, which is crude at 10²¹ per cm³. Phonon drag and polarons are left out, and whether the crystal can be so doped or so heated isn't calculated."], "caution": "Some of these results are doubtful; see the notes after them.", "values": {"seebeck_coefficient_microvolt_per_K": null}, "structure": {"cell": {"a": 4.224, "b": 3.904, "c": 8.849, "beta": 89.88}, "sites": [["Hg", "2e", 0.2521, 0.25, 0.474], ["Ge", "2e", 0.1779, 0.25, 0.1488], ["Se", "2e", 0.232, 0.25, 0.8503]], "relaxed_in": "r²SCAN+rVV10", "starting_structure": "a calculated one from the Alexandria database"}, "ground_state": {"method": "r²SCAN+rVV10", "program": "dft", "energy_above_hull_meV_per_atom": 70, "magnetic_order": "none"}, "notes_on_the_results": {"notes": ["The interpolation misses further points by about 22 meV, which is more than our check allows. So the figures are only a guide, and aren't counted as this crystal's values.", "The undoped crystal's own electrons and holes change the coefficient by 10 μV/K or more up to 10²¹ per cm³ at 300 K, up to 10²¹ at 600 K and up to 10²¹ at 900 K, and the second set's often at heavier doping and lower temperature too. Those values, of which some even have their sign reversed, hang on the overlap, and on giving electrons and holes the same relaxation time. r²SCAN can close a real gap.", "The bands have an overlap of 2.14 eV, against an overlap of 2.05 eV without spin–orbit coupling. A narrow gap or an overlap can change much with the method, and these results with it.", "Within 0.3 eV of their top, the valence bands have maxima at the zone-boundary point k = (0, 0, 0.5) (one valley). Here k is in the reciprocal axes of the conventional cell. Valleys with a barrier of under 15 meV between them count as one.", "BoltzTraP2 interpolated the bands from 602 k-points that symmetry leaves distinct, and misses further points in and around the overlap by about 22 meV.", "If the real crystal has a gap, even HSE06 may leave it too narrow or closed, since the structure was relaxed without one, which can move the bonds that set it.", "The undoped values hang on the overlap, and the coefficient above all on the assumption that electrons and holes have the same relaxation time.", "The highest power factor is sought among the dopings of 10¹⁷ to 10²¹ per cm³ that give the coefficient the carriers' own sign, and leave the Fermi level within 0.5 eV of the overlap. At 300, 600 and 900 K it is still rising at one of those limits. At 300, 600 and 900 K its coefficient is under 100 μV/K in size, so the carriers' own conduction of heat would leave a poor thermoelectric.", "The remaining notes are on the crystal's structure and ground state.", "The crystal's relaxation moved far from the starting structure."]}, "run_times": {"this_property": ["r²SCAN single point, 2 runs (6 atoms): 7 s (64 k-points) and 18 s (576 k-points) on 4 vCPUs (AMD EPYC).", "r²SCAN single point with band energies (6 atoms, 294 k-points, bands at 400 k-points): 10 s on 16 vCPUs (AMD EPYC).", "r²SCAN+SOC single point with band energies, 3 runs (6 atoms, 360 k-points): from 23 s (bands at 76 k-points) to 36 s (bands at 303 k-points) on 16 vCPUs (AMD EPYC), summing to 89 s.", "BoltzTraP2, band interpolation and Boltzmann transport (6 atoms, 9 bands, 602 irreducible k-points): 7 s on 4 vCPUs (Intel Xeon).", "BoltzTraP2, band interpolation and search for valleys (6 atoms, 9 bands, 602 irreducible k-points): 4 s on 4 vCPUs (Intel Xeon).", "Together these used 29 vCPU-minutes."]}}